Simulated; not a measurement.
{"formula": "Sc2TaRu5Si2", "space_group": "P4/mbm", "property": "Bader charges", "method": {"name": "r²SCAN, with Bader's analysis of the density", "program": "our DFT code", "known_error": "In our tests on over 100 crystals, our DFT code's and VASP's mean charges of an element differed by 0.01 e in the median, and by about 0.3 e at most, in perchlorates, where our DFT code's match a calculation with all the electrons."}, "notes": ["A Bader charge is not an oxidation state: in a salt it's usually smaller, and in an alloy it also counts how the atoms share the space.", "Our own script averages the atoms' charges, and gives any maximum of the density on a bond between two like atoms of a non-metal or metalloid to those atoms.", "Electrons between the atoms, as in an electride, count as an atom's unless the density has a maximum there.", "The values leave out spin–orbit coupling."], "values": {"mean_charges_e": {"Sc": 1.65, "Ta": 1.28, "Ru": -1.17, "Si": 0.64}, "mean_basin_volumes_Å3": {"Sc": 10.5, "Ta": 13.6, "Ru": 19.5, "Si": 10.2}}, "structure": {"cell": {"a": 9.799, "c": 3.176}, "sites": [["Sc", "4g", 0.1727, 0.6727, 0], ["Ta", "2a", 0, 0, 0], ["Ru", "2c", 0, 0.5, 0.5], ["Ru", "8j", 0.0692, 0.2071, 0.5], ["Si", "4g", 0.3731, 0.8731, 0]], "relaxed_in": "r²SCAN", "starting_structure": "a calculated one from the Alexandria database"}, "ground_state": {"method": "r²SCAN", "program": "our DFT code", "energy_above_hull_meV_per_atom": 0, "magnetic_order": "none"}, "run_times": {"this_property": ["Our DFT code, r²SCAN single point with Bader charges (20 atoms, 288 k-points): 25 s on 16 vCPUs (AMD EPYC)."]}}